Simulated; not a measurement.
{"formula": "Ag2MgInSe4", "space_group": "I-4", "property": "relaxed structure and formation energy", "method": {"name": "r²SCAN+rVV10", "program": "dft"}, "notes": ["A learned potential took the relaxation's first steps, and DFT finished it. No distortion of lower symmetry was looked for, except any that an order of spins or orbitals brings, so the crystal may be unstable against one.", "The hull is built from a list of measured and predicted phases of these elements, in the same method. Most of those were relaxed by a learned potential and then loosely by DFT, which in a few left the potential's cell as it was.", "In our tests the cohesive energies of 22 transition metals missed by 0.4 eV per atom on average, and a compound carries its elements' errors in proportion.", "The states at the Fermi level are averaged over about 0.1 eV.", "A label such as Ag1 counts that element's sites, in the structure's order.", "The formation energy is relative to fcc Ag, hcp Mg, fcc In and trigonal Se.", "Our list of phases has no other structure of this formula, so none was compared."], "values": {"formation_energy_eV_per_atom": -0.553, "energy_above_hull_meV_per_atom": 92, "cohesive_energy_eV_per_atom": 3.25, "band_gap_eV": 0.0, "states_at_fermi_level_per_eV_per_atom": 0.78, "unenhanced_sommerfeld_coefficient_mJ_per_K2_per_mol_of_atoms": 1.85, "density_g_per_cm3": 5.21, "volume_Å3_per_atom": 26.7, "magnetic_order": "none", "dimensions_of_bonding": 3, "is_polar": false, "nearest_neighbours_Å": {"Mg–Se": 2.56, "In–Se": 2.59, "Ag–Se": 2.6}, "neighbours": {"Ag1": "4 Se at 2.60 Å [AgSe₄ tetrahedron]", "Ag2": "4 Se at 2.61 Å [AgSe₄ tetrahedron]", "Mg": "4 Se at 2.56 Å [MgSe₄ tetrahedron]", "In": "4 Se at 2.59 Å [InSe₄ tetrahedron]", "Se": "1 Mg at 2.56 Å, 1 In at 2.59 Å and 2 Ag at 2.60 and 2.61 Å"}, "lowest_mixture_of_other_formulas": [{"formula": "AgInSe2", "space_group": "I-42d", "share_of_atoms": 0.5, "formation_energy_eV_per_atom": -0.499, "structure_is_from": "the Materials Project"}, {"formula": "Ag2Se", "space_group": "P2_12_12_1", "share_of_atoms": 0.188, "formation_energy_eV_per_atom": -0.125, "structure_is_from": "the Materials Project"}, {"formula": "MgSe2", "space_group": "Pa-3", "share_of_atoms": 0.188, "formation_energy_eV_per_atom": -1.004, "structure_is_from": "the Materials Project"}, {"formula": "MgSe", "space_group": "Fm-3m", "share_of_atoms": 0.125, "formation_energy_eV_per_atom": -1.473, "structure_is_from": "the Materials Project"}], "energy_above_that_mixture_meV_per_atom": 92}, "structure": {"cell": {"a": 6.064, "c": 11.62}, "sites": [["Ag", "2a", 0, 0, 0], ["Ag", "2c", 0, 0.5, 0.25], ["Mg", "2b", 0, 0, 0.5], ["In", "2d", 0, 0.5, 0.75], ["Se", "8g", 0.2462, 0.2485, 0.6235]], "relaxed_in": "r²SCAN+rVV10", "before_relaxation": {"source": "a calculated one from the Alexandria database", "space_group": "I-4", "cell": {"a": 6.125, "c": 11.908}, "sites": [["Ag", "2a", 0, 0, 0], ["Ag", "2c", 0, 0.5, 0.25], ["Mg", "2b", 0, 0, 0.5], ["In", "2d", 0, 0.5, 0.75], ["Se", "8g", 0.2465, 0.2482, 0.6234]]}}, "notes_on_the_results": {"notes": ["Through its 4 Se, each Ag shares corners with 4 Ag (Ag–Se–Ag 108°), 4 Mg and 4 In. Through its 4 Se, Mg shares corners with 8 Ag and 4 In. Through its 4 Se, In shares corners with 8 Ag and 4 Mg.", "No lower state came from starting with parallel or opposed spins. The first, coarse run had moments, which died in the relaxation."], "on_the_method": {"known_error": "On compounds with a large volume per atom in our tests, it missed measured formation enthalpies by 0.06 eV per atom and volumes by 1.7% on average. Its competing phases and elements may have used any of our builds. Put on one zero, their energies agreed within 0.13 meV per atom in nine of ten, but about one magnetic run in fifty ended in another state."}}, "run_times": {"relaxation_and_ground_state": ["The learned potential PET-MAD, first guess at the structure, which DFT may not use (8 atoms): 18 s on 4 vCPUs (AMD EPYC).", "r²SCAN+rVV10 single point, 7 runs (8 atoms): from 14 s (144 k-points, light settings) to 27 s (144 k-points, spin-polarised, light settings) on 4 vCPUs (AMD EPYC), summing to 2.5 min.", "r²SCAN+rVV10 single point, 5 runs: from 9 s (8 atoms, 432 k-points) to 35 s (16 atoms, 108 k-points, spin-polarised, light settings) on 16 vCPUs (AMD EPYC), summing to 2.0 min.", "r²SCAN+rVV10 relaxation, 2 runs (8 atoms, 200 k-points, spin-polarised, 6 steps): 19 to 25 s each on 16 vCPUs (AMD EPYC).", "r²SCAN+rVV10 single point with band energies (8 atoms, 200 k-points, bands at 162 k-points): 12 s on 16 vCPUs (AMD EPYC).", "Together these used 58 vCPU-minutes."]}}